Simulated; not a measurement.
{"formula": "Rb3Bi2As", "space_group": "C2/c", "property": "Bader charges", "method": {"name": "r²SCAN+rVV10, with Bader's analysis of the density", "program": "our DFT code", "known_error": "In our tests on over 100 crystals, our DFT code's and VASP's mean charges of an element differed by 0.01 e in the median, and by about 0.3 e at most, in perchlorates, where our DFT code's match a calculation with all the electrons."}, "notes": ["A Bader charge is not an oxidation state: in a salt it's usually smaller, and in an alloy it also counts how the atoms share the space.", "Our own script averages the atoms' charges, and gives any maximum of the density on a bond between two like atoms of a non-metal or metalloid to those atoms.", "Electrons between the atoms, as in an electride, count as an atom's unless the density has a maximum there.", "The values leave out spin–orbit coupling."], "structure": {"cell": {"a": 10.77, "b": 12.632, "c": 7.34, "beta": 96.5}, "sites": [["Rb", "4e", 0, 0.1084, 0.25], ["Rb", "8f", 0.1743, 0.3828, 0.0893], ["Bi", "8f", 0.1542, 0.3178, 0.5896], ["As", "4e", 0, 0.8216, 0.25]], "relaxed_in": "r²SCAN+rVV10", "starting_structure": "a calculated one from the Alexandria database"}, "values": {"mean_charges_e": {"Rb": 0.72, "Bi": -0.61, "As": -0.93}, "mean_basin_volumes_Å3": {"Rb": 32.5, "Bi": 52.9, "As": 44.7}}, "ground_state": {"method": "r²SCAN+rVV10", "program": "our DFT code", "energy_above_hull_meV_per_atom": 50, "magnetic_order": "none"}, "run_times": {"this_property": ["Our DFT code, r²SCAN+rVV10 single point with Bader charges (12 atoms, 200 k-points): 14 s on 16 vCPUs (AMD EPYC)."]}}